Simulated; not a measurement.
{"formula": "La3Mg2Ga9", "space_group": "Immm", "property": "Bader charges", "method": {"name": "r²SCAN, with Bader's analysis of the density", "program": "our DFT code", "known_error": "In our tests on over 100 crystals, our DFT code's and VASP's mean charges of an element differed by 0.01 e in the median, and by about 0.3 e at most, in perchlorates, where our DFT code's match a calculation with all the electrons."}, "notes": ["Sites are numbered by element in the order of the structure's list, and are given only where an element's atoms differ by 0.05 e or more.", "A Bader charge is not an oxidation state: in a salt it's usually smaller, and in an alloy it also counts how the atoms share the space.", "Our own script averages the atoms' charges, and gives any maximum of the density on a bond between two like atoms of a non-metal or metalloid to those atoms.", "Electrons between the atoms, as in an electride, count as an atom's unless the density has a maximum there."], "structure": {"cell": {"a": 4.352, "b": 10.028, "c": 13.486}, "sites": [["La", "2a", 0, 0, 0], ["La", "4i", 0, 0, 0.3101], ["Mg", "4h", 0, 0.2096, 0.5], ["Ga", "2d", 0.5, 0, 0.5], ["Ga", "8l", 0, 0.2721, 0.1446], ["Ga", "8l", 0, 0.3687, 0.3346]], "relaxed_in": "r²SCAN", "starting_structure": "a calculated one from the Alexandria database"}, "values": {"mean_charges_e": {"La": 1.31, "Mg": 1.47, "Ga": -0.76}, "charges_of_unlike_sites_e": {"Ga1": -1.02, "Ga2": -0.74, "Ga3": -0.73}, "mean_basin_volumes_Å3": {"La": 23.6, "Mg": 7.0, "Ga": 23.3}}, "ground_state": {"method": "r²SCAN", "program": "our DFT code", "energy_above_hull_meV_per_atom": 32, "magnetic_order": "none"}, "run_times": {"this_property": ["Our DFT code, r²SCAN single point with Bader charges (14 atoms, 288 k-points): 14 s on 16 vCPUs (AMD EPYC)."]}}